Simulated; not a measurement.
{"formula": "Ba2LaTaO6", "space_group": "C2/m", "property": "Bader charges", "method": {"name": "r²SCAN, with Bader's analysis of the density", "program": "our DFT code", "known_error": "In our tests on over 100 crystals, our DFT code's and VASP's mean charges of an element differed by 0.01 e in the median, and by about 0.3 e at most, in perchlorates, where our DFT code's match a calculation with all the electrons."}, "notes": ["A Bader charge is not an oxidation state: in a salt it's usually smaller, and in an alloy it also counts how the atoms share the space.", "Our own script averages the atoms' charges, and gives any maximum of the density on a bond between two like atoms of a non-metal or metalloid to those atoms.", "The values leave out spin–orbit coupling.", "The remaining notes are on the crystal's structure and ground state.", "In a wide-gap oxide of Ti, V, Nb, Ta, Mo or W, the gap in r²SCAN is typically 0 to 15% below the measured edge of absorption, by our tests."], "structure": {"cell": {"a": 10.533, "b": 6.095, "c": 6.169, "beta": 125.15}, "sites": [["Ba", "4i", 0.2479, 0, 0.7412], ["La", "2a", 0, 0, 0], ["Ta", "2d", 0, 0.5, 0.5], ["O", "4i", 0.2738, 0, 0.2024], ["O", "8j", 0.0394, 0.269, 0.3145]], "relaxed_in": "r²SCAN", "starting_structure": "a calculated one from the Materials Project"}, "values": {"mean_charges_e": {"Ba": 1.58, "La": 2.1, "Ta": 3.0, "O": -1.38}, "mean_basin_volumes_Å3": {"Ba": 23.7, "La": 17.8, "Ta": 9.0, "O": 14.6}}, "ground_state": {"method": "r²SCAN", "program": "our DFT code", "energy_above_hull_meV_per_atom": 0, "magnetic_order": "none"}, "run_times": {"this_property": ["Our DFT code, r²SCAN single point with Bader charges (10 atoms, 6×6×6 k-mesh): 10 s on 4 vCPUs (AMD EPYC)."]}}